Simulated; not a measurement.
{"formula": "RbYbBr3", "space_group": "Pnma", "property": "electronic permittivity and Born charges", "method": {"name": "HSE06 perturbation theory, with the ions held, on the structure from r²SCAN+rVV10", "program": "dft", "known_error": "In our tests of HSE06 on 19 crystals without moments, the electronic permittivity was typically 2% from the measured one, and at worst 35% too low."}, "notes": ["The indices and the reflectance, at normal incidence, hold well below the gap and above the vibrations, and the polarisability is by Clausius and Mossotti's relation. A single permittivity is a mean over directions, and the single index and the reflectance follow from the mean electronic permittivity. The principal indices are listed lowest first, and the birefringence is their spread.", "Tensors have x along a and y in the plane of a and b, and a Born tensor is that of the atom at its site's listed position, with a row for each direction of the field. An element's sites are numbered in the structure's order.", "The structure's stability wasn't tested in HSE06.", "The remaining notes are on the crystal's structure and ground state.", "r²SCAN binds trivalent Yb too weakly, by about 0.6 eV for each Yb atom beyond its usual error, and divalent YbCl₂ by 0.4, in our tests against measurement.", "r²SCAN puts ytterbium's filled 4f states too high, so the real gap may be much wider than r²SCAN's.", "With spin–orbit coupling a gap in r²SCAN+rVV10 is usually too narrow, so it needn't be nearer the real one than the gap without."], "caution": "Some of these results are doubtful; see the notes after them.", "structure": {"cell": {"a": 8.016, "b": 11.112, "c": 7.632}, "sites": [["Rb", "4c", 0.0715, 0.25, 0.4767], ["Yb", "4a", 0, 0, 0], ["Br", "4c", 0.4871, 0.25, 0.5842], ["Br", "8d", 0.198, 0.5422, 0.6931]], "relaxed_in": "r²SCAN+rVV10", "starting_structure": "a calculated one from the Materials Project"}, "values": {"electronic_permittivity": 3.0, "refractive_index": 1.73, "principal_refractive_indices": [1.725, 1.734, 1.734], "birefringence": 0.009, "reflectance_below_the_gap": 0.072, "electronic_polarisability_Å3_per_formula_unit": 16.2, "electronic_permittivity_tensor": [[3.01, 0, 0], [0, 3.01, 0], [0, 0, 2.98]], "born_charges_e": [{"site": "Rb", "mean": 1.24, "tensor": [[1.22, 0, 0.05], [0, 1.26, 0], [0.05, 0, 1.23]]}, {"site": "Yb", "mean": 2.4, "tensor": [[2.44, -0.01, -0.11], [0, 2.41, -0.11], [0.12, 0.14, 2.33]]}, {"site": "Br1", "mean": -1.21, "tensor": [[-0.82, 0, -0.07], [0, -1.89, 0], [-0.03, 0, -0.92]]}, {"site": "Br2", "mean": -1.21, "tensor": [[-1.42, 0.04, 0.48], [0.03, -0.89, -0.03], [0.49, -0.04, -1.33]]}]}, "ground_state": {"method": "r²SCAN+rVV10", "program": "dft", "energy_above_hull_meV_per_atom": 9, "magnetic_order": "none"}, "notes_on_the_results": {"notes": ["Where the gap without exact exchange is narrow or closed, as it is here, HSE06's electronic permittivity can be far off.", "Spin–orbit coupling more than halves the gap in r²SCAN+rVV10, so these values, which leave it out, may be far off.", "The remaining notes are on the crystal's structure and ground state.", "The crystal lies 9 meV per atom above another structure of this formula, one from Alexandria in space group Cmcm."]}, "run_times": {"this_property": ["HSE06 single point (20 atoms, 18 k-points): 5.7 min on 16 vCPUs (Intel Xeon).", "HSE06 DFPT permittivity and Born charges with their ground state (20 atoms, 18 k-points): 20 min on 32 vCPUs (Intel Xeon).", "Together these used 12 vCPU-hours."]}}